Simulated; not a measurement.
{"material": "amorphous Ge₅₀Te₅₀", "family": "selector and phase-change alloys", "design": {"base": "Ge", "second": "Te", "second_percent": 50, "third": null, "third_percent": 0, "fourth": null, "fourth_percent": 0}, "nominal_atomic_percent": {"Ge": 50.0, "Te": 50.0}, "method": "One cell of this glass, which learned potentials quenched from the melt and DFT then relaxed. One cell's values scatter about the glass's. The melts were cooled under a load, which was chosen to bring six trial glasses near their measured densities. So fast a quench leaves more disorder than a real glass has, and the composition may really crystallise or unmix. VASP then calculated the cells in r²SCAN+rVV10 at one k-point, without spin. A learned potential proposes how the ions follow a strain or a field, and directions in which it slides are pinned. That can leave one cell's modulus a fifth too high. The moduli are Voigt's averages, an upper bound. Neighbours are counted within 0.4 Å of the sum of their covalent radii but not across four-membered rings, and their means are over the atoms. The mean bond length averages each kind of bond's median. The formation energy is from the elements' crystals and molecules, with no correction. The electrons' responses are plain r²SCAN's. The spectrum is of independent electrons on a finer mesh, with the empty bands raised by HSE06's shift. Tauc's line is fitted where α is 100,000 to 400,000 per cm. The index is at 1550 nm, from that spectrum alone. The index leaves out the defects' absorption, below the Tauc gap or under 0.25 eV in r²SCAN. A nearly gapless cell's index can be a fifth from the others'.", "check_against_measurements": {"summary": "Against measurements on chalcogenide films and glasses, this method's mean error, and its root-mean-square error in a change, were: density 3% low and 4% (32 cases, and 1 with no value); Young's modulus 14% low and 20% (32 cases); index 7% high and 11% (18 cases); dielectric constant κ 4% high and 24% (8 cases, and 2 with no value); Tauc gap 22% low and 29% (27 cases). Over amorphous materials of all sorts, they were 1% high and 2% for 50 bond lengths, and 1% high and 13% for 53 coordination numbers. Between like materials the Tauc gap did no better than predicting no change. There were too few cases to judge dielectric constant κ. No formation energy or thermal conductivity was compared.", "properties": {"density": {"bar": "met", "least_change_taken_as_resolved": "10%"}, "Young's modulus": {"bar": "missed, with an error in a change of 20%, against a bar of 13% and 44% for predicting no change", "least_change_taken_as_resolved": "22%"}, "refractive index": {"bar": "missed, with an error in a change of 11%, against a bar of 3.5% and 22% for predicting no change", "least_change_taken_as_resolved": "13%"}, "mean bond length": {"bar": "missed, with an error in a change of 2.7% among films, against a bar of 2% and 22% for predicting no change", "least_change_taken_as_resolved": "4%"}, "mean coordination number": {"bar": "missed, with an error in a change of 13% (15% among films), against a bar of 10% and 69% for predicting no change", "least_change_taken_as_resolved": "17%"}}, "failed": {"Tauc gap, between like materials": "an error in a change of 29%, against a bar of 9% and 24% for predicting no change"}}, "atoms_in_the_cell": {"Ge": 50, "Te": 50}, "density_g_per_cm3": 5.441, "youngs_modulus_gpa": 26.48, "mean_coordination": 3.06, "mean_bond_length_angstrom": 2.682, "formation_energy_ev_per_atom": 0.063, "static_dielectric_constant": 32.201, "refractive_index": 4.594, "tauc_gap_ev": 0.485, "bulk_modulus_gpa": 20.002, "shear_modulus_gpa": 10.349, "electronic_dielectric_constant": 18.665, "hse06_gap_between_levels_at_gamma_ev": 0.377, "failures": [], "structure_from_the_learned_potential": {"cubic_cell_side_angstrom": 14.435, "positions_angstrom": {"Ge": [[4.518, 5.673, 2.186], [12.221, 7.305, 2.375], [3.798, 0.81, 3.954], [5.076, 8.655, 11.499], [4.351, 11.819, 13.167], [3.445, 5.207, 10.366], [10.105, 11.634, 2.989], [9.743, 5.097, 6.079], [4.247, 2.645, 13.828], [0.901, 12.026, 5.259], [1.443, 2.187, 6.854], [1.044, 2.634, 10.469], [5.854, 10.166, 0.106], [11.111, 5.654, 4.066], [0.325, 11.291, 12.115], [10.292, 12.105, 8.23], [3.953, 1.996, 7.517], [12.268, 13.147, 7.354], [1.823, 10.524, 3.508], [9.007, 11.438, 6.281], [13.844, 11.199, 7.305], [4.313, 10.204, 4.025], [0.004, 7.159, 10.583], [11.788, 3.9, 0.434], [1.893, 8.489, 0.378], [7.097, 8.657, 5.179], [12.975, 1.718, 3.508], [12.722, 5.32, 9.965], [14.288, 4.023, 3.745], [1.597, 0.049, 0.937], [11.381, 4.421, 7.942], [2.135, 8.873, 6.499], [4.05, 3.171, 3.122], [12.466, 12.982, 0.688], [8.392, 12.562, 0.139], [1.492, 8.521, 8.933], [11.37, 1.231, 10.963], [11.381, 10.439, 11.739], [12.657, 0.63, 8.816], [11.712, 14.119, 5.056], [10.748, 10.042, 9.402], [3.142, 1.905, 11.689], [7.863, 11.368, 11.003], [8.976, 8.393, 1.647], [9.135, 4.466, 11.412], [6.128, 3.605, 4.792], [7.332, 4.522, 8.338], [8.002, 4.173, 1.046], [9.301, 10.704, 13.149], [5.593, 0.869, 0.528]], "Te": [[1.359, 4.503, 8.651], [10.595, 6.498, 0.415], [4.927, 4.507, 7.17], [3.177, 11.355, 6.548], [8.35, 9.133, 9.716], [2.193, 2.76, 0.962], [4.18, 13.569, 1.94], [6.583, 10.797, 6.745], [0.996, 10.978, 1.107], [2.165, 14.082, 12.702], [12.599, 2.407, 6.861], [4.407, 8.515, 1.54], [9.041, 13.665, 4.92], [0.817, 0.359, 9.141], [13.192, 3.212, 11.703], [12.729, 12.228, 3.517], [4.208, 7.793, 5.281], [9.72, 2.827, 9.426], [14.125, 5.511, 1.582], [4.852, 1.126, 9.866], [10.741, 3.267, 2.897], [7.209, 1.832, 2.267], [1.644, 5.92, 12.271], [10.725, 6.499, 11.167], [8.454, 2.824, 5.821], [11.053, 10.055, 0.901], [6.73, 13.928, 13.071], [8.635, 13.499, 9.606], [4.018, 7.649, 9.229], [5.22, 11.266, 10.629], [13.315, 1.222, 0.799], [6.733, 5.271, 10.865], [8.22, 6.906, 7.181], [2.752, 9.593, 12.518], [5.354, 0.314, 5.989], [6.888, 5.814, 3.452], [7.17, 11.35, 2.098], [7.806, 8.562, 13.57], [12.476, 8.841, 7.922], [10.119, 14.226, 1.036], [0.333, 8.682, 4.598], [12.412, 12.807, 11.943], [2.239, 4.212, 4.841], [1.293, 0.24, 4.631], [5.564, 4.908, 14.201], [1.156, 11.15, 9.481], [9.976, 9.503, 4.802], [9.377, 2.785, 13.384], [13.397, 8.863, 12.489], [13.277, 5.633, 5.574]]}}, "structure_relaxed_by_dft": {"cubic_cell_side_angstrom": 14.511, "positions_angstrom": {"Ge": [[4.405, 5.617, 2.019], [12.095, 7.317, 2.291], [3.826, 0.859, 3.862], [4.755, 8.709, 11.946], [4.334, 12.126, 13.364], [3.478, 5.329, 10.629], [10.241, 11.842, 3.056], [9.958, 4.911, 6.013], [4.19, 2.677, 13.759], [0.722, 11.562, 5.321], [1.504, 2.38, 6.568], [1.193, 2.709, 10.268], [5.66, 10.342, 0.297], [11.236, 5.603, 3.988], [0.061, 11.489, 12.257], [10.202, 11.935, 8.553], [4.008, 2.133, 7.376], [12.275, 12.936, 7.909], [2.469, 10.65, 3.2], [9.095, 11.399, 6.439], [13.809, 11.041, 7.544], [4.902, 10.701, 4.883], [0.035, 7.209, 10.869], [11.75, 4.01, 0.215], [1.544, 8.754, 0.478], [7.472, 8.442, 5.442], [13.285, 1.719, 3.119], [12.926, 5.542, 9.718], [14.449, 4.061, 3.505], [1.471, 0.132, 0.749], [11.817, 4.08, 7.593], [2.381, 8.878, 6.64], [4.145, 3.209, 3.028], [12.46, 13.291, 0.4], [8.39, 12.631, 0.139], [1.471, 8.49, 9.082], [11.796, 1.442, 10.927], [11.255, 10.281, 11.928], [12.875, 0.683, 8.707], [11.649, 13.772, 5.651], [10.666, 9.796, 9.604], [3.187, 1.917, 11.584], [7.808, 11.162, 11.185], [8.853, 8.532, 1.911], [9.336, 4.355, 11.35], [6.147, 3.773, 4.716], [7.466, 4.351, 8.354], [7.898, 4.276, 0.854], [9.217, 10.601, 13.398], [5.547, 0.9, 0.39]], "Te": [[1.63, 4.723, 8.657], [10.245, 6.473, 0.517], [5.059, 4.65, 7.115], [3.151, 11.439, 6.849], [8.282, 8.846, 9.939], [2.151, 2.867, 0.837], [4.069, 13.686, 1.814], [6.698, 10.538, 7.037], [0.694, 11.28, 1.281], [2.069, 14.207, 12.594], [12.516, 1.746, 6.204], [4.072, 8.692, 1.711], [9.053, 13.748, 5.31], [0.963, 0.451, 8.928], [13.505, 3.52, 11.498], [12.832, 12.646, 3.581], [4.602, 7.956, 5.428], [9.906, 2.67, 9.373], [14.142, 5.682, 1.413], [4.951, 1.273, 9.732], [10.928, 3.226, 2.717], [7.119, 1.919, 2.14], [1.771, 6.16, 12.558], [11.068, 6.316, 11.483], [8.46, 2.805, 5.622], [10.994, 10.105, 1.063], [6.803, 14.064, 13.071], [8.414, 13.312, 9.739], [4.044, 7.794, 9.496], [5.173, 11.231, 10.882], [13.376, 1.418, 0.294], [6.969, 5.257, 10.836], [8.575, 6.717, 7.325], [2.548, 9.979, 12.808], [5.448, 0.439, 5.884], [6.812, 5.954, 3.228], [7.145, 11.514, 2.204], [7.536, 8.57, 13.958], [12.493, 8.708, 8.075], [10.072, 14.291, 1.18], [0.755, 8.86, 4.506], [11.976, 12.793, 11.999], [2.32, 4.417, 4.666], [1.423, 0.349, 4.691], [5.41, 4.983, 14.037], [0.989, 11.137, 9.638], [10.152, 9.581, 4.891], [9.409, 2.747, 13.423], [13.429, 8.947, 12.752], [13.428, 5.494, 5.489]]}}, "run_times": ["melt and quench on a learned NEP in LAMMPS, and an anneal on PET-MAD-S 1.6, 6 runs (100 atoms): 728 to 1,445 s each on 4 vCPUs (AMD EPYC, Intel Xeon).", "r²SCAN+rVV10 relaxation in VASP, 6 runs (100 atoms): 580 to 1,070 s each on 16 vCPUs (AMD EPYC, Intel Xeon).", "r²SCAN response to a field in VASP, 2 runs (100 atoms): 2,903 to 3,787 s each on 16 vCPUs (AMD EPYC).", "r²SCAN+rVV10 force constants in VASP, 2 runs (100 atoms): 477 to 485 s each on 16 vCPUs (AMD EPYC, Intel Xeon).", "r²SCAN+rVV10 elastic constants in VASP, 6 runs (100 atoms): 904 to 1,262 s each on 16 vCPUs (AMD EPYC).", "HSE06 levels in VASP, 4 runs (100 atoms): 164 to 262 s each on 16 vCPUs (AMD EPYC, Intel Xeon).", "r²SCAN optical spectrum in VASP, 4 runs (100 atoms): 359 to 683 s each on 16 vCPUs (AMD EPYC).", "r²SCAN response to a field in VASP, with no result, 2 runs: 55 to 147 s each on 16 vCPUs (AMD EPYC, Intel Xeon)."]}